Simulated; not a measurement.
{"formula": "La2Ga4O9", "space_group": "Pbam", "property": "spin–orbit splittings at the band edges", "method": {"name": "r²SCAN with spin–orbit coupling", "program": "dft", "known_error": "In our tests on 11 semiconductors with no atom heavier than tellurium, r²SCAN's split-off energies were typically 5% under the measured ones (in Carrier and Wei, arXiv:cond-mat/0403409), while its gaps are usually too narrow, and its spin splittings have had only one test against measurement (Sakano et al., arXiv:1205.3005)."}, "notes": ["The bands, and so the gap, were made self-consistent with spin–orbit coupling, with no atom moved.", "The crystal has an inversion, which with time reversal keeps every level twofold, so no band's spins are split.", "Coordinates of k are in the reciprocal axes of the conventional cell.", "The remaining notes are on the crystal's structure and ground state.", "The gap in r²SCAN is typically 20 to 30% too narrow, by our tests."], "structure": {"cell": {"a": 7.746, "b": 8.692, "c": 5.875}, "sites": [["La", "4g", 0.152, 0.318, 0], ["Ga", "4e", 0, 0, 0.256], ["Ga", "4h", 0.1404, 0.6656, 0.5], ["O", "2d", 0, 0.5, 0.5], ["O", "4g", 0.1615, 0.0493, 0], ["O", "4h", 0.1449, 0.0744, 0.5], ["O", "8i", 0.1021, 0.7796, 0.24]], "relaxed_in": "r²SCAN", "starting_structure": "a calculated one from the Alexandria database"}, "values": {"r²SCAN_gap_without_the_coupling_eV": 3.49, "r²SCAN_gap_with_the_coupling_eV": 3.49, "valence_top_at": "near k = (0, 0, 0.42)", "conduction_bottom_at": "Γ", "valence_spin_splitting_meV": 0, "valence_spin_splitting_coefficient_α_eV_Å": 0, "conduction_spin_splitting_meV": 0, "conduction_spin_splitting_coefficient_α_eV_Å": 0}, "ground_state": {"method": "r²SCAN", "program": "dft", "energy_above_hull_meV_per_atom": 93, "magnetic_order": "none"}, "notes_on_the_results": {"notes": ["Without the coupling, neither edge is a threefold level that lies clear of the other bands, so no split-off energy is given."]}, "run_times": {"this_property": ["r²SCAN+SOC single point with band energies (30 atoms, 24 k-points, with a search for the band edges over many further k-points): 39 s on 16 vCPUs (AMD EPYC)."]}}